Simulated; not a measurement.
{"material": "amorphous Hf₄₀Y₂₈Ta₂₇La₅ oxide", "nominal_atomic_percent": {"Hf": 13.47, "La": 1.68, "O": 66.33, "Ta": 9.09, "Y": 9.43}, "how_its_cells_were_made": "The learned potential PET-MAD-S 1.6 cooled 6 melts of about 99 atoms (starting temperature 4200 to 4500 K) at 93 to 99 K/ps, with its pressure corrected to DFT's, to 45% of their starting temperature, and then to 300 K in a few ps. VASP, in r²SCAN+rVV10 without spin, then relaxed each glass's atoms and volume at 0 K. Springs kept the hot anions from pairing. So fast a quench leaves more disorder than a real glass has, and the composition may really crystallise or unmix.", "cell": "Number 4 of 6. One cell's values scatter about the glass's.", "atoms_in_the_cell": {"Hf": 13, "La": 2, "O": 65, "Ta": 9, "Y": 9}, "structure": {"method": "A learned potential's quench, last relaxed in r²SCAN+rVV10 by our DFT code.", "cubic_cell_side_angstrom": 10.744, "positions_angstrom": {"Hf": [[2.51, 6.64, 3.34], [0.78, 1.54, 1.01], [6.64, 10.39, 7.2], [3.53, 8.39, 5.91], [4.68, 0.39, 4.49], [6.71, 4.18, 4.45], [0.48, 6.69, 6.73], [0.2, 3.03, 8.43], [8.04, 3.11, 1.78], [6.59, 6.77, 7.17], [9.73, 8.68, 10.07], [1.6, 5.14, 0.58], [10.62, 9.56, 3.75]], "La": [[3.73, 4.77, 6.12], [5.77, 5.21, 0.31]], "O": [[3.51, 7.94, 1.92], [0.78, 1.39, 9.65], [0.28, 4.99, 7.78], [6.37, 0.84, 5.48], [10.51, 5.56, 0.0], [2.2, 6.92, 10.43], [4.41, 7.17, 4.26], [3.65, 5.24, 8.96], [8.45, 10.19, 6.4], [3.74, 1.35, 9.12], [3.09, 1.6, 5.06], [1.68, 3.68, 9.87], [1.29, 8.22, 3.22], [7.39, 1.45, 7.82], [4.95, 3.31, 7.76], [9.69, 4.14, 2.59], [7.6, 3.48, 6.23], [3.37, 9.6, 4.36], [2.13, 7.85, 7.62], [7.98, 5.78, 3.87], [0.69, 10.65, 5.24], [5.96, 9.64, 3.61], [4.1, 3.21, 0.18], [7.88, 2.68, 3.73], [1.88, 0.11, 7.42], [2.37, 4.58, 4.1], [5.93, 5.44, 5.87], [8.66, 6.37, 6.77], [8.08, 7.35, 10.24], [0.44, 2.66, 4.75], [6.91, 5.25, 8.57], [0.91, 9.52, 9.83], [4.78, 9.83, 6.54], [6.12, 4.0, 2.34], [4.54, 1.23, 2.65], [10.33, 8.2, 5.59], [6.56, 2.83, 9.9], [0.82, 5.81, 2.39], [3.36, 5.37, 1.76], [6.43, 7.1, 1.91], [9.6, 2.01, 0.81], [8.01, 4.81, 0.63], [7.03, 7.92, 5.5], [0.58, 10.67, 2.15], [10.26, 7.68, 8.35], [9.15, 0.22, 3.75], [1.49, 3.18, 1.93], [5.55, 9.48, 1.04], [8.13, 9.66, 0.4], [10.44, 8.16, 1.07], [9.0, 3.35, 8.82], [4.85, 3.5, 4.61], [7.08, 1.33, 1.25], [4.53, 7.11, 7.29], [9.29, 10.32, 9.0], [2.18, 6.76, 5.45], [10.53, 5.57, 4.95], [10.44, 1.66, 7.04], [2.59, 0.39, 0.51], [2.13, 2.89, 7.38], [6.24, 10.56, 9.5], [5.18, 7.35, 9.99], [3.49, 9.23, 9.46], [8.98, 8.26, 3.35], [6.82, 8.53, 8.24]], "Ta": [[5.18, 8.17, 2.72], [1.49, 1.5, 5.96], [3.46, 3.27, 9.15], [0.42, 4.28, 3.73], [8.62, 7.17, 4.96], [2.28, 0.0, 9.29], [3.42, 7.32, 9.04], [6.86, 3.3, 8.05], [6.57, 8.78, 10.22]], "Y": [[7.65, 10.32, 2.44], [3.81, 3.35, 2.72], [9.11, 5.61, 9.09], [1.76, 8.99, 1.14], [9.23, 6.35, 1.73], [8.57, 1.52, 5.5], [8.19, 1.14, 9.97], [10.39, 9.86, 7.23], [4.98, 0.97, 0.44]]}}, "density": {"method": "The volume that VASP's r²SCAN+rVV10 gave after the learned potential's quench.", "known_error": "It was 4% from the measured density (root mean square) in 45 oxide glasses and dense films.", "g_per_cm3": 8.12}, "thermal_conductivity": {"method": "Calculated by the harmonic theory of Allen and Feldman, in r²SCAN+rVV10 without spin, by our plane-wave PAW DFT code. That relaxed the cell's atoms again at its volume, to 0.003 eV/Å, and found its force constants by perturbation theory, at 500 eV and Γ. They were interpolated to 4×4×4 wavevectors, with the long-ranged forces of the Born charges. A mode's diffusivity sums its couplings to the others by the heat flux, and we gave that sum's delta function a Gaussian's standard deviation of 1.1 meV, which is four spacings of the lower half of the modes. The modes have Bose–Einstein statistics, and the structure is frozen at every temperature. Anharmonicity, the long free paths of sound waves, any electrons' heat and a film's interfaces are left out.", "known_error": "It usually reads low, and it failed its check on films. For about 55 bulk oxide glasses at room temperature, it gave a median 0.8 of the measured value, and 0.65 to 1.1 for eight in ten. About a quarter of those were measured as diffusivities, which we multiplied by our own heat capacities. For 19 oxide and nitride films the median was 0.8 too, but that range was 0.5 to 1.6, and it predicted the changes between one laboratory's films no better than assuming none. In–Zn and In–Ga–Zn oxides read 0.45 to 0.75, and no oxide of Hf or Zr could be checked. Other temperatures are nearly unchecked, and the cold values can be much lower still, as Si₃N₄'s was at 100 K.", "at_300_k_w_per_m_k": 0.851, "along_x_y_and_z_at_300_k_w_per_m_k": [0.813, 0.868, 0.872], "by_temperature_w_per_m_k": {"100 K": 0.426, "150 K": 0.588, "200 K": 0.707, "250 K": 0.791, "300 K": 0.851, "400 K": 0.926, "500 K": 0.967, "600 K": 0.992}}, "dielectric_response": {"method": "Perturbation theory in r²SCAN+rVV10 by our DFT code, on a shifted 2×2×2 mesh, with the ions' part from the harmonic modes at Γ. One soft mode can dominate that part in a cell.", "known_error": "These weren't themselves checked against measurements. In 356 oxide cells both constants were a median 2% above those of a method in VASP, whose static constant erred by about 25% against measured oxides. That one was 1.6 to 1.8 times too high for five of nine films with much La or Zr, and only 0.4 to 0.6 of the four highest measured constants, those of Nb₂O₅, SrTa₂O₆, LaLuO₃ and a bismuth borate.", "electronic_dielectric_constant": 4.46, "static_dielectric_constant": 24.6, "mean_born_charges_e": {"Hf": 5.07, "La": 4.26, "O": -2.54, "Ta": 6.12, "Y": 3.95}}, "run_times": ["r²SCAN+rVV10 relaxation, perturbation theory with a field and Allen–Feldman sums in our DFT code (98 atoms): 727 s on 16 vCPUs (AMD EPYC)."]}